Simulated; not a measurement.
{"formula": "SrSnO3", "space_group": "Pnma", "property": "surface energy and band edges", "of": {"face": "(1 0 0)", "termination": "O, with SrSnO at 1.24 Å beneath it as cut"}, "method": {"name": "r²SCAN on a slab, with HSE06 for the band edges that are marked so", "program": "dft", "known_error": "In our tests on ten faces, ionisation energies were on average 0.4 eV off in HSE06 and 0.8 in r²SCAN, and up to 1.1 and 1.7 too low (MgO), and seven faces' affinities 0.3 and 0.4 eV off on average, and up to 0.9 and 1.2; the surface energy is untested."}, "notes": ["The band edges are the crystal's own, and leave out the face's states in the gap.", "The cut breaks 17.3 Sr–O (2.66 to 3.13 Å) and 8.6 Sn–O (2.06 Å) bonds per nm², for the two new faces together.", "The slab is bare and stoichiometric. A learned potential (PET-OMat) chose its cut and starting positions, from which r²SCAN relaxed it, with its middle held. A reconstruction may have been missed.", "The values leave out spin–orbit coupling.", "The remaining notes are on the crystal's structure and ground state.", "The gap in r²SCAN is typically 20 to 30% too narrow, by our tests."], "caution": "Some of these results are doubtful; see the notes after them.", "structure": {"cell": {"a": 5.73, "b": 8.09, "c": 5.72}, "sites": [["Sr", "4c", 0.0272, 0.25, 0.4945], ["Sn", "4a", 0, 0, 0], ["O", "4c", 0.4863, 0.25, 0.5671], ["O", "8d", 0.217, 0.5353, 0.7166]], "relaxed_in": "r²SCAN", "starting_structure": "a measured one from the Crystallography Open Database", "slab": {"atoms": 60, "thickness_A": 17.2, "surface_cell": {"a": 5.72, "b": 8.09, "gamma": 90.0}}}, "values": {"surface_energy_J_per_m2": 1.44, "ionisation_energy_eV": 6.84, "electron_affinity_eV": 4.21, "ionisation_energy_hse06_eV": 7.58, "electron_affinity_hse06_eV": 4.05, "gap_at_face_eV": 2.0, "filled_surface_states_above_valence_top_eV": 0.47, "empty_surface_states_below_conduction_bottom_eV": 0.16, "tensile_surface_stress_averaged_over_directions_N_per_m": 0.6, "outer_atoms_move_out_from_slab_middle_A": {"O": -0.19}}, "measured": ["Measured on SrSnO3 (Pnma): ionisation energy 7.923 eV (film, 11 nm, in situ UPS).", "Measured on SrSnO3 (Pnma): ionisation energy 8.024 eV (film, 11 nm, in situ UPS)."], "ground_state": {"method": "r²SCAN", "program": "dft", "energy_above_hull_meV_per_atom": 0, "magnetic_order": "none"}, "notes_on_the_results": {"notes": ["The surface stress isn't converged with thickness: a thinner slab gives 0.3 N/m."]}, "run_times": {"this_property": ["The learned potential PET-OMat, first guess at the structure, which DFT may not use (20 atoms): 10 s on 4 vCPUs (AMD EPYC).", "The learned potential PET-OMat, screening and relaxations of candidate slabs, 3 runs (at most 128 atoms): from 97 s (1 face) to 10 min (12 faces) on 16 vCPUs (AMD EPYC), summing to 14 min.", "r²SCAN single point, 5 runs (cell with vacuum): from 20 s (40 atoms, 16 k-points) to 53 s (60 atoms, 12 k-points) on 16 vCPUs (AMD EPYC), summing to 3.6 min.", "r²SCAN single point, 8 runs: from 12 s (20 atoms, 48 k-points) to 1.8 min (40 atoms, 12 k-points, cell with vacuum) on 4 vCPUs (AMD EPYC), summing to 6.7 min.", "r²SCAN relaxation in a fixed cell, 6 runs (cell with vacuum): from 87 s (40 atoms, 9 k-points, 6 steps) to 2.5 min (60 atoms, 6 k-points, 6 steps) on 16 vCPUs (AMD EPYC), summing to 11 min.", "r²SCAN single point with band energies, 3 runs (60 atoms, cell with vacuum): from 2.7 min (16 k-points, bands at 28 k-points) to 3.1 min (12 k-points, bands at 22 k-points) on 16 vCPUs (AMD EPYC), summing to 8.7 min.", "r²SCAN single point with band energies, 2 runs (20 atoms, bands at 1 k-point): 11 s (36 k-points) and 12 s (32 k-points) on 4 vCPUs (AMD EPYC).", "HSE06 single point, 4 runs: from 24 s (20 atoms, 32 k-points) to 6.3 min (40 atoms, 6 k-points, cell with vacuum) on 16 vCPUs (AMD EPYC), summing to 17 min.", "Together these used 15 vCPU-hours.", "These runs were for 3 cuts of its faces together."]}}